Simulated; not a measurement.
{"formula": "ScMgHfFe", "space_group": "P4mm", "property": "magnetic moments under pressure", "method": {"name": "r²SCAN, from cells of slightly less and more volume with the shape and atoms relaxed, at 0 K", "program": "dft", "known_error": "In our tests of r²SCAN on three strongly magnetic metals, the net moment's fall with pressure was within 12% of the measured one in two of them, but three times too small in YFe₂, and in 29 crystals whose d ln m/d ln V was 1 or more, another meta-GGA found no magnetic order in half, and typically differed by a factor of two in the rest."}, "notes": ["The values leave out spin–orbit coupling.", "The remaining notes are on the crystal's structure and ground state.", "r²SCAN puts the magnetic metals Cr, Fe and Co too low in energy beside many of their compounds, so one that has been made can seem unstable, most of all where that element is among its competing phases.", "r²SCAN can give a metal moments that are too large, or that the real one lacks, and can choose the wrong order."], "caution": "The crystal's structure or ground state is in some doubt; see the notes after the results.", "values": {"log_moment_slope_with_log_volume": 1.44, "hydrostatic_bulk_modulus_GPa": 66.7}, "structure": {"cell": {"a": 3.229, "c": 7.484}, "sites": [["Sc", "1a", 0, 0, 0], ["Mg", "1b", 0.5, 0.5, 0.3039], ["Hf", "1a", 0, 0, 0.6014], ["Fe", "1b", 0.5, 0.5, 0.7823]], "relaxed_in": "r²SCAN", "starting_structure": "a calculated one from the Alexandria database"}, "ground_state": {"method": "r²SCAN", "program": "dft", "energy_above_hull_meV_per_atom": 87, "magnetic_order": "ferromagnetic", "kind_of_order_is_decided_in_this_method": false}, "notes_on_the_results": {"notes": ["With 2% less and more volume (steps of 0.02 in ln V), and the shape and atoms relaxed, in the same magnetic order, the pressure changes by +1.41 and −1.25 GPa, which is a bulk modulus of 66.7 GPa. Each 1% of volume changes a by 0.13% and c by 0.75%.", "The integral of the spin density's size, which is 0.63 μB per atom, changes by −2.71% when squeezed and by +3.06% when stretched, so d ln m/d ln V is 1.44. The net moment changes by −0.038 and +0.036 μB per formula unit.", "The remaining notes are on the crystal's structure and ground state.", "The magnetic order is undecided, since the lowest states are too close to rank with confidence."]}, "run_times": {"this_property": ["r²SCAN relaxation in a fixed cell, 7 runs (4 atoms, 2,700 k-points, spin-polarised): from 31 s (1 step) to 66 s (4 steps) on 16 vCPUs (Intel Xeon), summing to 5.5 min."]}}